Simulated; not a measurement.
{"formula": "Cu2MgSiSe4", "space_group": "Pmn2_1", "property": "self-trapping of a carrier as a small polaron", "of": {"carrier": "electron"}, "method": {"name": "r²SCAN supercell at one k-point, searched from several distortions in PBEsol, with the carrier's self-interaction avoided by taking its energy from an orbital of the distorted, neutral cell and its forces from a run with a twentieth of it, and corrected for the cell's size", "program": "VASP 6.6.1, with our DFT code for the permittivities, and pydefect 0.10.1 for the correction", "known_error": "In 34 cases in oxides and halides, of which only three were free holes, it agreed with measurement on whether a carrier traps itself."}, "notes": ["A starting distortion around a single atom was calculated for Si and Cu, and for no other element.", "Only a few of the crystal's bonds and sites were distorted, so a trap elsewhere isn't ruled out.", "The remaining notes are on the crystal's structure and ground state.", "r²SCAN puts Cu's and Ag's filled d levels too high, so such a compound's gap is typically 0.6 to 1.1 eV too narrow, and can close."], "values": {"trapping_energy_eV": 0.0}, "structure": {"cell": {"a": 7.955, "b": 6.782, "c": 6.514}, "sites": [["Cu", "4b", 0.2474, 0.177, 0], ["Mg", "2a", 0, 0.3461, 0.4889], ["Si", "2a", 0, 0.6764, 0.9913], ["Se", "2a", 0, 0.3533, 0.8868], ["Se", "2a", 0, 0.6967, 0.344], ["Se", "4b", 0.2315, 0.8409, 0.8678]], "relaxed_in": "r²SCAN", "starting_structure": "a measured one from the Crystallography Open Database"}, "ground_state": {"method": "r²SCAN", "program": "our DFT code", "energy_above_hull_meV_per_atom": 14, "magnetic_order": "none"}, "notes_on_the_results": {"notes": ["The supercell has 64 atoms, and its images lie 12.3 Å apart. In that cell, at one mean-value k-point, away from Γ, VASP relaxed two starting distortions with PBEsol, and then with r²SCAN the lowest that stayed localised and the likeliest that didn't. In r²SCAN, at that k-point, the undistorted cell's lowest empty orbital is 49% on Se, 29% on Si, 16% on Cu and 6% on Mg, counting only what lies within spheres about the atoms, which would miss much of it if it is s-like.", "No self-trapped electron was found. Held on and around one Si (one with 4 Se neighbours), it costs 0.36 eV more than a free electron at the conduction-band bottom, and is on the verge of spreading out. So the trapping energy is given as 0. A large polaron, wider than the cell, isn't ruled out."]}, "run_times": {"this_property": ["Our DFT code, r²SCAN single point (16 atoms, 36 k-points): 23 s on 4 vCPUs (AMD EPYC).", "Our DFT code, r²SCAN DFPT Γ-point phonons, permittivity and Born charges with their ground state (16 atoms, 72 k-points, further k-points of its own for the field's response): 10 min on 4 vCPUs (Intel Xeon 6975P-C).", "pydefect, finite-size charge corrections, 2 runs: 2 to 3 s each on 4 vCPUs (AMD EPYC)."]}}